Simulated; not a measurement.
{"material": "amorphous Al₀.₉Ba₀.₁O₁.₄₅ on GaSb", "family": "amorphous insulators on silicon, germanium and other cubic channels", "design": {"channel": "GaSb", "host": "Al", "guest": "Ba", "share": 0.1, "nitrogen": 0}, "what": "one cell of amorphous Al₀.₉Ba₀.₁O₁.₄₅", "formula": "Al44Ba5O71", "method": "Quenched from the melt with the learned potential PET-MAD, which also gave the vibrations, and relaxed with its cell in r²SCAN (our DFT code). The gap with vibrations is from one snapshot, so its difference from the gap at rest is noisy. A gap is at Γ. It passes over one filled level for every 20 anions, and up to as many empty ones that are spread over fewer than ten atoms. Our DFT code is version 0.2.0, and VASP is version 6.6.1, in our patched build r10. PET-MAD gives forces in two ways, as the gradient of its energy and by a quicker direct prediction, which needn't agree with it. This cell was quenched with the gradient, and the glasses in the method's own check against measurements with the direct forces. The optical permittivity is from r²SCAN in VASP.", "check_against_measurements": {"summary": "This method failed its check, against internal photoemission from one group on 12 channels and photoemission from seven groups on silicon. Between channels, a change in the insulator's conduction edge over the channel's valence edge was 0.68 eV off (root mean square), where 0.5 was allowed and predicting no change gives 0.70. A change of insulator was 0.69 eV off for electrons, against 0.64, and 0.87 for holes, against 0.92. Without silica, both were about twice as far off as predicting no change. Against internal photoemission, the conduction edges of insulators other than silica lay 0.5 eV too low on silicon, on average, and 0.5 eV too high on germanium. Barriers for holes were 0.7 eV too high on average, and Al₂O₃'s and HfO₂'s on silicon 0.9 to 2.3 eV too high. Nine of the alloy channels weren't compared, SiGe among them. The channel's gap, which the barrier for electrons subtracts, is unchecked, as are the density, the permittivity and the bonds.", "properties": {}}, "caveats": ["By our own rule, a cell is partly crystallised if its cations' strongest Bragg peak is over half a perfect crystal's. Glassy ones have 0.15 to 0.4 of it, and some lie between.", "The hybrid's gaps of these glasses can miss those of real films by about 2 eV either way. Silica's is 9.9 eV against a measured 8.9 (Afanas'ev and Stesmans, 2000)."], "quench_ps": 13.8, "partly_crystallised": false, "density_g_cm3": 3.222, "optical_permittivity_zz": 2.656, "gap_ev": {"r2scan": 4.424, "hse06": 5.495, "dielectric_dependent_pbe0": 7.482, "dielectric_dependent_pbe0_with_vibrations": 7.142}, "cations": {"Al": {"anions_around": 4.409, "median_bond_angstrom": 1.807}, "Ba": {"anions_around": 6.4, "median_bond_angstrom": 2.709}}, "largest_force_left_ev_angstrom": 0.053, "structure_from_learned_potential": {"lattice_angstrom": [[11.662, 0.0, 0.0], [0.0, 11.662, 0.0], [0.0, 0.0, 11.662]], "sites_fractional": [["O", 0.8985, 0.2885, 0.5056], ["Al", 0.2668, 0.6786, 0.2682], ["O", 0.4387, 0.346, 0.9902], ["O", 0.7309, 0.782, 0.9092], ["Al", 0.6962, 0.6013, 0.4992], ["O", 0.5773, 0.7577, 0.1967], ["Al", 0.5733, 0.1464, 0.4622], ["Ba", 0.8437, 0.2043, 0.8962], ["O", 0.634, 0.1614, 0.3221], ["Al", 0.5079, 0.7428, 0.3297], ["O", 0.358, 0.2999, 0.2416], ["O", 0.233, 0.2291, 0.4966], ["O", 0.3227, 0.0083, 0.5138], ["Ba", 0.9748, 0.7219, 0.4126], ["O", 0.4469, 0.2133, 0.4144], ["O", 0.9397, 0.3667, 0.0179], ["O", 0.3435, 0.5731, 0.004], ["O", 0.5669, 0.3961, 0.3168], ["Al", 0.3074, 0.1339, 0.8161], ["Al", 0.2581, 0.5143, 0.5188], ["O", 0.208, 0.7665, 0.3791], ["O", 0.9407, 0.5035, 0.6009], ["O", 0.7659, 0.7368, 0.4977], ["O", 0.2782, 0.8032, 0.1764], ["O", 0.6195, 0.6155, 0.3514], ["Al", 0.7816, 0.2527, 0.6043], ["Al", 0.206, 0.5546, 0.0516], ["O", 0.9272, 0.7373, 0.8575], ["Al", 0.1078, 0.4557, 0.2899], ["Al", 0.2716, 0.884, 0.3064], ["O", 0.7185, 0.9, 0.6647], ["Al", 0.4534, 0.9195, 0.4846], ["O", 0.7937, 0.3369, 0.7243], ["Al", 0.3209, 0.316, 0.3958], ["Al", 0.848, 0.9789, 0.6922], ["O", 0.7358, 0.9705, 0.1947], ["O", 0.3927, 0.4301, 0.4787], ["Al", 0.6303, 0.5757, 0.7523], ["O", 0.192, 0.4345, 0.6364], ["Al", 0.7132, 0.4337, 0.2911], ["O", 0.1351, 0.6573, 0.7452], ["O", 0.8418, 0.9886, 0.8407], ["O", 0.2121, 0.0385, 0.7502], ["Al", 0.8565, 0.8754, 0.1873], ["O", 0.9823, 0.9286, 0.6575], ["Al", 0.9307, 0.2441, 0.2145], ["O", 0.1403, 0.4249, 0.0116], ["Al", 0.107, 0.9287, 0.7369], ["O", 0.5157, 0.501, 0.8164], ["Al", 0.909, 0.4378, 0.469], ["Al", 0.0772, 0.7241, 0.8677], ["O", 0.6988, 0.3468, 0.0152], ["O", 0.4275, 0.8554, 0.6253], ["O", 0.063, 0.3278, 0.2232], ["O", 0.0659, 0.2255, 0.6769], ["Al", 0.4801, 0.7094, 0.5995], ["Al", 0.3241, 0.9624, 0.6612], ["O", 0.1337, 0.6121, 0.5386], ["O", 0.2066, 0.8562, 0.6473], ["O", 0.5104, 0.1994, 0.1272], ["O", 0.5442, 0.577, 0.5393], ["O", 0.3852, 0.1018, 0.9427], ["Al", 0.5102, 0.2563, 0.2748], ["Al", 0.0883, 0.2918, 0.0723], ["O", 0.8168, 0.3452, 0.219], ["O", 0.3408, 0.6392, 0.5932], ["O", 0.9749, 0.9144, 0.2792], ["Al", 0.8173, 0.6534, 0.9188], ["Ba", 0.4904, 0.3362, 0.6685], ["O", 0.0517, 0.0789, 0.4713], ["Al", 0.1954, 0.2843, 0.644], ["Al", 0.6434, 0.8384, 0.7906], ["Al", 0.9457, 0.0164, 0.3808], ["O", 0.983, 0.4925, 0.805], ["O", 0.7687, 0.4784, 0.4261], ["O", 0.7992, 0.9743, 0.4303], ["O", 0.5765, 0.7151, 0.7265], ["Ba", 0.1212, 0.9849, 0.0839], ["O", 0.8521, 0.1197, 0.6338], ["O", 0.8203, 0.7388, 0.2321], ["Al", 0.8664, 0.8667, 0.9181], ["Al", 0.5752, 0.2691, 0.0016], ["O", 0.9879, 0.1704, 0.0935], ["Al", 0.8064, 0.4332, 0.0791], ["Al", 0.7459, 0.0643, 0.3074], ["O", 0.2168, 0.023, 0.3079], ["O", 0.2118, 0.4318, 0.3925], ["O", 0.7512, 0.5505, 0.8386], ["Al", 0.8424, 0.4797, 0.7239], ["O", 0.4235, 0.0702, 0.727], ["O", 0.1069, 0.8699, 0.8746], ["O", 0.2963, 0.2665, 0.7532], ["O", 0.2179, 0.2127, 0.0568], ["O", 0.5616, 0.9307, 0.8733], ["O", 0.553, 0.7908, 0.4745], ["O", 0.5814, 0.0003, 0.4901], ["O", 0.7231, 0.5386, 0.6387], ["Al", 0.3582, 0.2488, 0.0901], ["Al", 0.9828, 0.1735, 0.5711], ["Al", 0.5084, 0.0659, 0.8527], ["Al", 0.4954, 0.5181, 0.3997], ["O", 0.8772, 0.5647, 0.0218], ["O", 0.917, 0.8879, 0.0527], ["O", 0.601, 0.1782, 0.8847], ["O", 0.8824, 0.1359, 0.3092], ["O", 0.6447, 0.2309, 0.5586], ["O", 0.7142, 0.5263, 0.1696], ["O", 0.422, 0.8801, 0.3382], ["Al", 0.6962, 0.8732, 0.5096], ["Al", 0.2102, 0.0851, 0.4446], ["O", 0.9875, 0.5015, 0.3611], ["O", 0.0976, 0.6293, 0.9797], ["Al", 0.6939, 0.6656, 0.2224], ["Al", 0.0737, 0.531, 0.6743], ["Al", 0.2115, 0.7113, 0.6224], ["Al", 0.4315, 0.4837, 0.9349], ["Ba", 0.5269, 0.9397, 0.1038], ["Al", 0.0057, 0.4945, 0.9583], ["O", 0.1831, 0.5662, 0.2044], ["O", 0.4013, 0.6274, 0.3295]]}, "structure_after_r2scan": {"lattice_angstrom": [[11.723, 0.005, 0.147], [0.005, 11.694, -0.186], [0.147, -0.186, 11.321]], "sites_fractional": [["O", 0.8961, 0.2871, 0.5019], ["Al", 0.2629, 0.6743, 0.2891], ["O", 0.445, 0.3482, 0.9891], ["O", 0.7341, 0.7903, 0.9184], ["Al", 0.6942, 0.6048, 0.5006], ["O", 0.5784, 0.7492, 0.1953], ["Al", 0.5726, 0.143, 0.4599], ["Ba", 0.8513, 0.206, 0.8847], ["O", 0.6391, 0.1566, 0.318], ["Al", 0.5061, 0.7373, 0.3325], ["O", 0.3578, 0.2771, 0.2313], ["O", 0.2355, 0.2286, 0.5042], ["O", 0.3209, 0.0096, 0.5205], ["Ba", 0.967, 0.7093, 0.4089], ["O", 0.4482, 0.2073, 0.4103], ["O", 0.9488, 0.3678, 0.0068], ["O", 0.3462, 0.5796, 0.0153], ["O", 0.5669, 0.3905, 0.314], ["Al", 0.2826, 0.1488, 0.856], ["Al", 0.2637, 0.5088, 0.5182], ["O", 0.2192, 0.7735, 0.4152], ["O", 0.941, 0.509, 0.5928], ["O", 0.762, 0.7405, 0.4886], ["O", 0.2608, 0.7925, 0.1947], ["O", 0.6153, 0.6116, 0.3537], ["Al", 0.7765, 0.2565, 0.6036], ["Al", 0.2051, 0.567, 0.0549], ["O", 0.92, 0.7236, 0.8457], ["Al", 0.1124, 0.4474, 0.2877], ["Al", 0.2732, 0.8841, 0.3199], ["O", 0.7167, 0.903, 0.6667], ["Al", 0.4511, 0.9183, 0.4933], ["O", 0.7929, 0.3492, 0.7209], ["Al", 0.3235, 0.3071, 0.3936], ["Al", 0.8447, 0.9826, 0.6884], ["O", 0.7435, 0.962, 0.1956], ["O", 0.3947, 0.4238, 0.4807], ["Al", 0.6283, 0.5809, 0.7553], ["O", 0.1917, 0.4366, 0.6385], ["Al", 0.7139, 0.4241, 0.2876], ["O", 0.1271, 0.6712, 0.719], ["O", 0.8476, 0.9874, 0.8416], ["O", 0.2009, 0.0391, 0.7809], ["Al", 0.8594, 0.8642, 0.1897], ["O", 0.9787, 0.9351, 0.6434], ["Al", 0.9389, 0.2392, 0.2062], ["O", 0.1432, 0.4356, 0.012], ["Al", 0.0959, 0.9359, 0.7348], ["O", 0.5131, 0.5044, 0.8173], ["Al", 0.9047, 0.4341, 0.4636], ["Al", 0.0691, 0.7205, 0.8527], ["O", 0.7103, 0.3465, 0.0043], ["O", 0.421, 0.8595, 0.6368], ["O", 0.0728, 0.319, 0.213], ["O", 0.0599, 0.2309, 0.6855], ["Al", 0.4752, 0.7117, 0.6103], ["Al", 0.3167, 0.9691, 0.6759], ["O", 0.139, 0.6016, 0.516], ["O", 0.2018, 0.8651, 0.649], ["O", 0.5298, 0.2011, 0.1175], ["O", 0.5452, 0.5753, 0.5505], ["O", 0.3914, 0.1079, 0.9646], ["Al", 0.5142, 0.2496, 0.268], ["Al", 0.091, 0.2948, 0.0525], ["O", 0.8229, 0.3383, 0.2131], ["O", 0.338, 0.6434, 0.5881], ["O", 0.9769, 0.9034, 0.2849], ["Al", 0.8119, 0.6574, 0.9279], ["Ba", 0.4814, 0.3236, 0.6825], ["O", 0.0523, 0.0841, 0.4727], ["Al", 0.1914, 0.2881, 0.6551], ["Al", 0.6479, 0.8424, 0.7998], ["Al", 0.9482, 0.0133, 0.3852], ["O", 0.9868, 0.4996, 0.7989], ["O", 0.7652, 0.4759, 0.4254], ["O", 0.7997, 0.9801, 0.4343], ["O", 0.5733, 0.7209, 0.7371], ["Ba", 0.1163, 0.9752, 0.0894], ["O", 0.8483, 0.1265, 0.6391], ["O", 0.8194, 0.7295, 0.231], ["Al", 0.892, 0.8657, 0.9089], ["Al", 0.5848, 0.2757, 0.9926], ["O", 0.9955, 0.1687, 0.0759], ["Al", 0.8146, 0.432, 0.0731], ["Al", 0.7542, 0.0638, 0.3065], ["O", 0.218, 0.0209, 0.3105], ["O", 0.2177, 0.4199, 0.3866], ["O", 0.7425, 0.5522, 0.8497], ["Al", 0.8435, 0.4908, 0.725], ["O", 0.4073, 0.078, 0.7404], ["O", 0.0663, 0.872, 0.8702], ["O", 0.2847, 0.2694, 0.7687], ["O", 0.2216, 0.2169, 0.0073], ["O", 0.5619, 0.9409, 0.8766], ["O", 0.5485, 0.7889, 0.481], ["O", 0.5793, 0.9984, 0.4904], ["O", 0.7329, 0.5595, 0.6423], ["Al", 0.3674, 0.2333, 0.0728], ["Al", 0.9797, 0.1801, 0.5744], ["Al", 0.5033, 0.0724, 0.8536], ["Al", 0.4968, 0.5137, 0.4061], ["O", 0.8827, 0.5662, 0.0231], ["O", 0.9255, 0.8736, 0.0545], ["O", 0.5958, 0.1885, 0.8645], ["O", 0.8926, 0.1289, 0.301], ["O", 0.6418, 0.2303, 0.5586], ["O", 0.7165, 0.5184, 0.1685], ["O", 0.423, 0.8759, 0.3407], ["Al", 0.6926, 0.8756, 0.5094], ["Al", 0.2102, 0.0857, 0.4517], ["O", 0.985, 0.49, 0.3513], ["O", 0.1034, 0.6378, 0.9715], ["Al", 0.6929, 0.658, 0.2228], ["Al", 0.0743, 0.537, 0.6615], ["Al", 0.2096, 0.7259, 0.5822], ["Al", 0.4323, 0.487, 0.9423], ["Ba", 0.5459, 0.9372, 0.106], ["Al", 0.0113, 0.5005, 0.9542], ["O", 0.1783, 0.5695, 0.214], ["O", 0.399, 0.6226, 0.3368]]}, "run_times": ["r²SCAN and HSE06 on the channel's crystal in our DFT code (8 atoms): 64 s on 16 vCPUs (AMD EPYC).", "melt and quench of the insulator on the channel with PET-MAD, 10 runs (279 atoms): 726 to 1,341 s each on 16 vCPUs (AMD EPYC, Intel Xeon).", "r²SCAN relaxation of the stack in our DFT code, 10 runs (279 atoms): 305 to 734 s each on 16 vCPUs (AMD EPYC, Intel Xeon).", "melt, quench and vibrations of the glass with PET-MAD, on its energy's gradient, 6 runs (120 atoms): 2,258 to 3,999 s each on 4 vCPUs (AMD EPYC, Intel Xeon).", "r²SCAN relaxation of the glass in our DFT code, 6 runs (120 atoms): 71 to 182 s each on 16 vCPUs (AMD EPYC, Intel Xeon).", "levels of the glass in our DFT code, once with HSE06 and twice with dielectric-dependent PBE0, 6 runs (120 atoms): 143 to 210 s each on 16 vCPUs (AMD EPYC)."]}